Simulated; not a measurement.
{"formula": "CaAcAgTe3", "space_group": "P2_1/m", "property": "point defect", "of": {"defect": "Ag vacancy"}, "method": {"name": "r²SCAN+rVV10 supercell at one k-point, searched from several starting structures in PBEsol, corrected for its size, and set against HSE06's band edges", "program": "VASP 6.6.1, with our DFT code for the band edges and the permittivity, and pydefect 0.10.1 for the correction", "known_error": "This sort of defect wasn't checked systematically, but donors' levels deeper than 0.1 eV were 0.4 eV from measured ones on average, and anion vacancies' 0.6 eV, and localised holes were up to 0.8 eV too deep; formation energies were 0.5 eV off for Schottky and Frenkel pairs, nearly all in halides, and a like calculation of neutral oxygen vacancies was 0.8 eV off."}, "notes": ["Charges from +1 to −1 were calculated, in a supercell of 48 atoms whose images lie 11.8 Å apart. There, at one mean-value k-point, away from Γ, VASP relaxed seven defect structures with PBEsol, and then, with r²SCAN+rVV10, the best at each charge that the defect held. A relaxation stops, often at its first step in the second functional, once it is predicted to gain under 4 meV more in the first or 8 meV in the second, and that gain is counted. One that runs out of steps may have up to 50 meV left. The size correction (after Kumagai and Oba) uses a static permittivity of 12.0 to 15.8 by axis.", "The remaining notes are on the crystal's structure and ground state.", "r²SCAN+rVV10 puts Cu's and Ag's filled d levels too high, so such a compound's gap is typically 0.6 to 1.1 eV too narrow, and can close.", "With spin–orbit coupling a gap in r²SCAN+rVV10 is usually too narrow, so it needn't be nearer the real one than the gap without."], "caution": "Some of these results are doubtful; see the notes after them.", "structure": {"cell": {"a": 9.079, "b": 4.47, "c": 9.881, "beta": 103.24}, "sites": [["Ag", "2e", 0.0786, 0.25, 0.0779], ["Ca", "2e", 0.6677, 0.25, 0.6609], ["Ac", "2e", 0.1873, 0.25, 0.7414], ["Te", "2e", 0.093, 0.25, 0.3696], ["Te", "2e", 0.5739, 0.25, 0.3353], ["Te", "2e", 0.7505, 0.25, 0.9899]], "relaxed_in": "r²SCAN+rVV10", "starting_structure": "a calculated one from the Alexandria database"}, "values": {"host_band_gap_eV": 1.48, "stable_charges": [0, -1], "further_charges_may_be_stable": true, "transition_levels": [{"charges": "0/-1", "above_valence_band_eV": 0.09, "below_conduction_band_eV": 1.39}], "formation_energy_with_fermi_level_at_valence_band_top_eV": {"0": 1.15, "-1": 1.24}, "formation_energy_with_fermi_level_in_mid_gap_eV": 0.51, "growth_for_these_energies": {"favours_the_defect": "most", "chemical_potentials_from_elements_at_0_K_eV": {"Ag": 0.0}, "in_equilibrium_with": ["the phases into which the crystal would decompose, in its place", "elemental Ag"]}, "unpaired_electrons": {"0": 1, "-1": 0}}, "ground_state": {"method": "r²SCAN+rVV10", "program": "our DFT code", "energy_above_hull_meV_per_atom": 21, "magnetic_order": "none"}, "notes_on_the_results": {"notes": ["Aligned by the mean electrostatic potential, HSE06's valence-band top lies 0.26 eV below r²SCAN+rVV10's, and its conduction-band bottom 0.08 eV above r²SCAN+rVV10's, whose gap is 1.13 eV with the supercell's settings. These values leave out spin–orbit coupling, which narrows the ground state's gap by 0.21 eV. Unless it is said below, a deep level stays put while those edges move, so its depth changes by that edge's shift.", "At the level (0/−1) the hole is localised on a pair of Te that were 4.90 Å apart, though it is at the point of spreading. Its energy is taken from the orbital that it empties, in the distorted cell with that orbital filled, since r²SCAN would spread it out, and moves with the valence-band top from r²SCAN to HSE06. In our tests holes that spread this far over their neighbours came out 0.2 to 0.3 eV too deep in a cell of the usual size. So this acceptor may really be shallow. It isn't known whether the defect can turn positive, since no starting structure put a second hole into the first one's distortion.", "At a charge of −1, its 4 nearest Te (at first 2.86 to 2.91 Å away) move by under 0.05 Å on average, and its 2 nearest Ag (at first 2.90 Å away) move about 0.05 Å inwards. At a charge of 0 the defect has the localised hole. It is shared by two Te, which close from 4.90 to 4.47 Å and hold 30% and 16% of its orbital.", "These energies put the crystal 21 meV per atom above its competing phases of other formulas, which is within the functional's error, so it is taken as level with them, which narrows the chemical potentials' range or fixes them.", "These further numbers aren't settled. The distortion that traps the hole costs 0.43 eV, so that its light would peak at 0.96 eV.", "With the Fermi level less than 0.23 eV below the conduction-band bottom its energy is below zero, so it would form until it had pushed the Fermi level back."]}, "run_times": {"this_property": ["Our DFT code, r²SCAN single point, 2 runs (12 atoms): 26 s (30 k-points) and 66 s (100 k-points) on 4 vCPUs (Intel Xeon).", "Our DFT code, r²SCAN single point with band energies (12 atoms, 30 k-points, bands at 68 k-points): 12 s on 16 vCPUs (AMD EPYC).", "Our DFT code, r²SCAN single point with band energies, 3 runs (12 atoms): from 30 s (30 k-points, bands at 20 k-points) to 34 s (48 k-points, bands at 4 k-points) on 4 vCPUs (Intel Xeon), summing to 98 s.", "Our DFT code, HSE06 single point with band energies (12 atoms, 30 k-points, bands at 3 k-points): 2.8 min on 32 vCPUs (Intel Xeon).", "Our DFT code, r²SCAN DFPT Γ-point phonons, permittivity and Born charges with their ground state (12 atoms, 72 k-points, 192-point k-mesh for the field's response in a reduced basis): 14 min on 16 vCPUs (AMD EPYC).", "pydefect, finite-size charge corrections, 12 runs: 2 to 4 s each on 4 vCPUs (Intel Xeon), summing to 36 s.", "Its runs, timed or not, include those on the perfect crystal, and any on an element, but not those behind its hull of competing phases."]}}